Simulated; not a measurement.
{"material": "amorphous SiO₂/largely crystalline HfO₂ with an oxide layer of 75% Be and 25% Sc", "family": "dipole layers between amorphous silica and largely crystalline hafnia", "design": {"dopant": "Sc", "codopant": "Be", "share": 75}, "added_cations_1e14_per_cm2": {"Be": 5.44, "Sc": 1.81}, "method": "Learned potentials made this structure. NEP89 quenched the two films, and PET-MAD relaxed them, and then, with every mass set to 25 u, melted the middle of the stack at 5000 K, held it at 3200 K for 4.5 ps, cooled it to 1400 K in 9 ps and then to 100 K, and relaxed it. r²SCAN at 500 eV (PAW, Γ point, dipole correction) then relaxed it for up to 12 steps, towards 0.12 eV/Å. Atoms tagged 0 stayed where the potentials put them, and those tagged 2 moved as one body. The undoped stacks' and crystalline oxides' values were calculated beforehand in the DFT code, with the same PAW files. A threshold shift is the vacuum step of a blank, which is the same stack with a layer of HfO₂, less this stack's.", "check_against_measurements": "This method missed its check: for six elements, differences between mean shifts were 0.32 V off, where 0.25 was allowed and predicting no change gives 0.44. That supports a large change's direction, and not its size. The other quantities are unchecked. No measured shift was compared for Be. Measured with Sc alone, in other stacks: −0.05 V for a whole film of its oxide, with fixed charge taken out (Adachi et al., ECS Transactions 11(4), 157, 2007).", "limits": "There is no silicon channel, gate metal or fixed charge, and the layer was put at the interface by hand. The potentials have no explicit long-range electrostatics. PET-MAD's energies favour large dipoles more than r²SCAN's do, so it probably exaggerates differences between layers. The slab's free faces can set its gap. The melt's height is fixed by an assumed volume for each oxide, which the added thickness mostly repeats.", "note": "This is one small glass. Its step scatters from glass to glass by 0.6 to 1.2 V, depending on the layer, so only the mean of many is a prediction. A state's shares are as the DFT code divides it among the atoms, and another division would give other shares.", "zero_of_the_shifts": "The blank only adds HfO₂ to HfO₂, which should shift nothing, yet its vacuum step lies 0.26 ± 0.05 V from that of the stack with no layer, for an unknown cause. So the zero of these shifts is unsure by about that much, and those from the blank were mostly more negative than the measured ones.", "threshold_shift_of_all_cells_V": {"mean": 0.051, "standard_error": 0.065, "cells": 128, "mean_from_the_stack_with_no_layer": 0.316}, "r2SCAN": {"vacuum_step_hafnia_less_silica_eV": -2.373, "slab_gap_eV": 2.933, "highest_filled_state_shares": {"O": 0.93, "Si": 0.06, "Hf": 0.0, "Be": 0.01, "Sc": 0.0}, "lowest_empty_state_shares": {"O": 0.44, "Si": 0.0, "Hf": 0.52, "Be": 0.01, "Sc": 0.03}, "threshold_shift_V": 0.728, "largest_force_left_eV_per_angstrom": 0.24, "dopants": {"Be": {"effective_coordination_number": 3.13, "oxygen_bond_angstrom": 1.575, "share_of_its_oxygens_on_Si": 0.75, "share_of_its_oxygens_on_Hf": 0.38}, "Sc": {"effective_coordination_number": 4.96, "oxygen_bond_angstrom": 2.081, "share_of_its_oxygens_on_Si": 0.11, "share_of_its_oxygens_on_Hf": 0.89}}, "Si_O_Si_bridges": 39, "oxygens_on_one_Si": 18, "O_O_bonds": 0}, "structure_from_the_learned_potentials": {"cell_angstrom": [10.5, 10.5, 28.0], "elements": "O Si Si O O Si Si O O Si O O Si O O O O O Si O O O O O O O O O Si O O Si O O O Si Si O O O Si O O O Si O O Si O O Si Si Si O Si O O O O Si O O Si Si Si O Si Si O O O O O O Hf O Hf Hf O O O O Hf Hf O Hf O O O O O O Hf Hf O O Hf Hf O O Hf O O Hf Hf O O O O Hf Hf O O Hf O O Hf O O O O O Hf O O Hf O Hf O Hf O O O O Hf O O O Hf O O O O Hf O O Be Sc Be O Be Sc Be O Be O O O O Be O", "tags": "01110100000101101000111101010101000000001111011110100011100101011101100111221122212122111222121122112212222111121121112212121211122222121122112111111111111111111", "positions_angstrom": [[0.079, 10.281, 7.765], [5.744, 1.927, 10.931], [7.588, 5.455, 10.892], [1.145, 3.579, 9.969], [1.404, 2.57, 7.561], [6.767, 3.183, 9.193], [5.028, 10.358, 7.129], [2.867, 2.865, 5.451], [10.083, 4.404, 7.785], [9.795, 4.608, 6.173], [2.537, 8.238, 8.533], [7.237, 1.935, 10.189], [1.362, 2.436, 5.94], [0.742, 7.754, 13.954], [5.042, 0.526, 11.083], [9.0, 10.304, 5.606], [8.062, 6.905, 10.462], [5.268, 10.115, 8.708], [1.043, 3.939, 8.361], [8.203, 4.44, 5.822], [8.55, 9.199, 9.274], [3.177, 7.483, 12.645], [1.544, 1.134, 11.15], [0.618, 9.253, 10.202], [4.459, 1.349, 6.826], [10.265, 0.109, 12.698], [0.972, 0.906, 5.549], [3.631, 8.902, 10.632], [0.024, 10.211, 6.128], [10.296, 2.878, 12.143], [4.045, 9.175, 6.596], [6.444, 0.248, 15.152], [6.815, 3.069, 7.605], [0.403, 8.743, 5.606], [2.076, 5.134, 7.966], [9.358, 0.05, 8.817], [3.682, 5.298, 8.188], [0.218, 3.483, 5.413], [10.279, 6.094, 5.723], [7.656, 1.917, 5.486], [2.839, 4.294, 13.421], [9.482, 4.351, 14.382], [6.163, 5.238, 11.633], [2.176, 3.066, 12.589], [0.621, 7.326, 6.346], [4.047, 5.457, 9.749], [8.458, 9.058, 11.922], [4.957, 9.612, 10.238], [6.24, 8.697, 10.586], [2.228, 7.192, 6.136], [2.234, 7.125, 13.821], [4.264, 2.882, 6.297], [7.805, 0.562, 6.351], [8.265, 0.832, 7.896], [0.306, 0.06, 11.102], [5.23, 3.08, 9.884], [7.573, 4.523, 9.571], [6.435, 10.212, 6.347], [4.238, 3.925, 7.554], [9.16, 3.692, 12.894], [4.31, 6.599, 7.434], [1.585, 6.985, 10.496], [3.308, 7.849, 7.145], [1.203, 2.709, 11.325], [1.14, 7.917, 9.277], [9.749, 0.87, 10.146], [7.058, 3.302, 6.034], [7.832, 8.514, 10.566], [2.864, 7.104, 15.317], [5.545, 3.432, 5.418], [0.199, 7.421, 7.931], [8.682, 4.914, 11.99], [1.744, 7.245, 18.2], [8.54, 7.18, 15.074], [4.28, 3.755, 21.061], [0.398, 3.758, 22.536], [5.752, 9.122, 18.446], [10.154, 6.289, 14.65], [5.696, 5.51, 20.579], [3.166, 5.505, 20.773], [2.84, 0.254, 22.584], [6.868, 7.362, 18.16], [6.944, 2.004, 22.162], [0.53, 5.564, 18.504], [8.418, 5.506, 20.774], [6.945, 9.004, 22.162], [4.879, 0.285, 15.016], [9.72, 0.483, 15.407], [4.312, 1.981, 17.006], [8.089, 7.254, 22.586], [5.649, 3.758, 22.534], [5.693, 2.008, 20.576], [0.777, 1.016, 14.5], [1.695, 9.003, 22.163], [4.132, 4.673, 12.537], [4.564, 3.75, 18.895], [1.695, 5.504, 22.164], [4.282, 7.255, 21.063], [7.035, 9.628, 16.196], [4.275, 9.004, 17.046], [1.695, 2.004, 22.162], [0.399, 0.258, 22.535], [7.013, 0.316, 18.476], [9.532, 3.755, 21.062], [9.531, 7.257, 21.062], [0.398, 7.26, 22.538], [0.444, 2.009, 20.578], [4.438, 5.406, 17.01], [9.816, 0.368, 18.859], [8.537, 7.151, 17.075], [5.96, 5.35, 18.404], [3.167, 9.004, 20.774], [8.185, 2.594, 13.548], [8.591, 0.278, 17.08], [8.09, 0.254, 22.584], [1.719, 0.181, 17.992], [7.634, 3.65, 15.452], [1.736, 3.884, 18.138], [2.84, 7.252, 22.586], [3.166, 2.007, 20.773], [4.562, 7.212, 18.952], [8.417, 9.006, 20.774], [3.288, 3.624, 16.846], [2.841, 3.754, 22.587], [10.326, 5.956, 16.605], [9.53, 0.256, 21.061], [7.03, 1.679, 15.934], [5.672, 1.907, 18.524], [4.532, 0.23, 19.005], [4.28, 0.256, 21.061], [5.648, 0.259, 22.534], [0.446, 5.51, 20.579], [8.417, 2.006, 20.772], [5.648, 7.258, 22.537], [0.659, 1.925, 18.155], [0.445, 9.008, 20.578], [6.276, 4.279, 14.363], [7.064, 3.429, 18.5], [6.945, 5.504, 22.163], [5.695, 9.008, 20.579], [9.498, 8.941, 17.194], [1.71, 5.487, 13.623], [8.091, 3.754, 22.586], [3.446, 7.214, 17.177], [9.264, 2.307, 17.254], [5.906, 2.53, 12.443], [8.69, 10.092, 12.931], [0.541, 9.126, 18.501], [4.65, 5.186, 11.078], [9.647, 7.03, 18.923], [7.023, 1.721, 13.151], [3.329, 0.239, 16.323], [8.577, 3.291, 18.254], [7.526, 5.188, 16.87], [2.815, 7.738, 11.183], [2.047, 10.233, 14.928], [7.277, 0.26, 13.688], [3.232, 3.836, 14.902], [1.562, 2.108, 16.234], [5.676, 4.222, 12.904], [9.741, 3.958, 18.973]]}, "structure_after_r2SCAN": {"cell_angstrom": [10.5, 10.5, 28.0], "elements": "O Si Si O O Si Si O O Si O O Si O O O O O Si O O O O O O O O O Si O O Si O O O Si Si O O O Si O O O Si O O Si O O Si Si Si O Si O O O O Si O O Si Si Si O Si Si O O O O O O Hf O Hf Hf O O O O Hf Hf O Hf O O O O O O Hf Hf O O Hf Hf O O Hf O O Hf Hf O O O O Hf Hf O O Hf O O Hf O O O O O Hf O O Hf O Hf O Hf O O O O Hf O O O Hf O O O O Hf O O Be Sc Be O Be Sc Be O Be O O O O Be O", "tags": "01110100000101101000111101010101000000001111011110100011100101011101100111221122212122111222121122112212222111121121112212121211122222121122112111111111111111111", "positions_angstrom": [[0.079, 10.281, 7.765], [5.78, 1.936, 10.942], [7.819, 5.42, 10.848], [1.201, 3.579, 9.961], [1.404, 2.57, 7.561], [6.891, 3.157, 9.189], [5.028, 10.358, 7.129], [2.867, 2.865, 5.451], [10.083, 4.404, 7.785], [9.795, 4.608, 6.173], [2.537, 8.238, 8.533], [7.193, 1.799, 10.087], [1.362, 2.436, 5.94], [1.199, 7.775, 13.513], [4.89, 0.641, 11.015], [9.0, 10.304, 5.606], [8.029, 6.896, 10.316], [5.268, 10.115, 8.708], [1.043, 3.939, 8.361], [8.203, 4.44, 5.822], [8.552, 9.229, 9.31], [3.64, 7.133, 12.308], [1.683, 1.075, 11.002], [0.632, 9.188, 10.111], [4.459, 1.349, 6.826], [10.432, -0.006, 12.514], [0.972, 0.906, 5.549], [3.66, 8.893, 10.581], [0.024, 10.211, 6.128], [10.526, 2.803, 12.177], [4.045, 9.175, 6.596], [6.789, 0.297, 14.929], [6.815, 3.069, 7.605], [0.403, 8.743, 5.606], [2.076, 5.134, 7.966], [9.358, 0.05, 8.817], [3.682, 5.298, 8.188], [0.218, 3.483, 5.413], [10.279, 6.094, 5.723], [7.656, 1.917, 5.486], [3.068, 4.203, 13.206], [9.734, 4.466, 14.285], [6.445, 5.126, 11.625], [2.397, 2.893, 12.494], [0.621, 7.326, 6.346], [4.113, 5.472, 9.729], [8.611, 8.839, 11.957], [4.965, 9.666, 10.245], [6.309, 8.884, 10.711], [2.228, 7.192, 6.136], [2.617, 6.988, 13.461], [4.264, 2.882, 6.297], [7.805, 0.562, 6.351], [8.265, 0.832, 7.896], [0.433, 0.017, 10.956], [5.385, 3.277, 10.02], [7.852, 4.377, 9.598], [6.435, 10.212, 6.347], [4.238, 3.925, 7.554], [9.437, 3.763, 12.832], [4.31, 6.599, 7.434], [1.641, 6.905, 10.443], [3.308, 7.849, 7.145], [1.366, 2.642, 11.244], [1.156, 7.855, 9.254], [9.834, 0.891, 10.103], [7.058, 3.302, 6.034], [7.867, 8.501, 10.592], [3.234, 7.014, 14.955], [5.545, 3.432, 5.418], [0.199, 7.421, 7.931], [9.066, 5.022, 11.887], [2.263, 7.435, 17.764], [8.949, 7.542, 14.629], [4.873, 3.992, 20.588], [0.991, 3.995, 22.063], [6.258, 9.333, 17.97], [10.399, 6.458, 14.104], [6.288, 5.747, 20.106], [3.759, 5.742, 20.3], [3.433, 0.491, 22.111], [7.48, 7.638, 17.904], [7.536, 2.241, 21.689], [0.994, 5.802, 17.97], [9.01, 5.742, 20.301], [7.537, 9.241, 21.689], [5.249, 0.396, 14.685], [9.939, 0.592, 14.958], [4.672, 2.188, 16.657], [8.682, 7.491, 22.112], [6.242, 3.995, 22.061], [6.286, 2.245, 20.103], [1.074, 1.018, 14.111], [2.288, 9.24, 21.69], [4.377, 4.443, 12.33], [5.181, 4.006, 18.437], [2.287, 5.741, 21.691], [4.874, 7.492, 20.59], [7.386, 9.674, 15.988], [4.674, 9.23, 16.633], [2.287, 2.241, 21.689], [0.992, 0.495, 22.062], [7.548, 0.502, 18.171], [10.124, 3.992, 20.589], [10.124, 7.494, 20.589], [0.991, 7.497, 22.065], [1.037, 2.246, 20.105], [5.049, 5.725, 16.568], [10.382, 0.585, 18.421], [9.03, 7.454, 16.623], [6.524, 5.727, 17.962], [3.76, 9.241, 20.301], [8.362, 2.755, 13.437], [9.07, 0.464, 16.755], [8.683, 0.491, 22.111], [2.285, 0.402, 17.624], [7.925, 3.772, 15.365], [2.252, 4.103, 17.615], [3.432, 7.489, 22.113], [3.759, 2.244, 20.3], [5.117, 7.432, 18.475], [9.009, 9.243, 20.301], [3.955, 3.982, 16.566], [3.433, 3.991, 22.114], [10.738, 6.237, 16.1], [10.123, 0.493, 20.588], [7.332, 1.694, 15.774], [6.19, 2.072, 18.01], [5.067, 0.445, 18.537], [4.872, 0.493, 20.588], [6.241, 0.496, 22.061], [1.038, 5.747, 20.106], [9.009, 2.243, 20.299], [6.241, 7.495, 22.064], [1.194, 2.133, 17.651], [1.038, 9.245, 20.105], [6.425, 4.276, 14.382], [7.603, 3.599, 17.703], [7.538, 5.741, 21.69], [6.288, 9.245, 20.106], [10.059, 9.188, 16.774], [1.937, 5.398, 13.306], [8.683, 3.991, 22.113], [3.928, 7.447, 16.711], [9.75, 2.453, 16.829], [6.112, 2.47, 12.433], [8.93, 9.963, 12.858], [1.113, 9.328, 18.048], [4.919, 4.81, 10.838], [10.198, 7.274, 18.467], [7.327, 1.756, 13.015], [3.654, 0.45, 15.902], [9.12, 3.42, 17.829], [7.974, 5.602, 16.451], [3.061, 7.52, 10.932], [2.36, 10.244, 14.604], [7.623, 0.3, 13.49], [3.499, 3.892, 14.702], [1.76, 2.09, 15.732], [5.894, 4.185, 12.879], [10.243, 4.18, 18.492]]}, "run_times": ["melt and quench of 2 cells with the learned potential PET-MAD, 64 runs (161 atoms): 1,920 to 4,810 s each on 4 vCPUs (AMD EPYC, Intel Xeon).", "r²SCAN relaxation, 128 runs (161 atoms): 111 to 1,269 s each on 16 vCPUs (AMD EPYC, Intel Xeon).", "HSE06 single point, 4 runs (161 atoms): 605 to 812 s each on 16 vCPUs (AMD EPYC, Intel Xeon)."]}